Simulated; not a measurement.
{"formula": "HfMn2", "space_group": "P6_3/mmc", "property": "magnetic ground state among collinear orders", "method": {"name": "r²SCAN", "program": "dft", "known_error": "On metals of V to Ni other than oxides and halides in our tests, it told rightly whether a magnet has a net moment or is an antiferromagnet in 82 of 96, made strong magnets' net moments 14% too large on average, and gave moments to 13 of 22 that have no magnetic order. Its competing phases and elements may have used one too. Put on one zero, their energies agreed within 0.13 meV per atom in nine of ten, but about one magnetic run in fifty ended in another state."}, "notes": ["The moments are spins alone, and a site's is that within a sphere whose radius is about 0.4 of its atom's shortest bond.", "A label such as Mn1 counts that element's sites, in the structure's order.", "The values with spin–orbit coupling rest on a further run, with no atom moved and the spins started along c. All the others leave it out.", "r²SCAN can give a metal moments that are too large, or that the real one lacks, and can choose the wrong order.", "r²SCAN's large moments on Mn made several metals' volumes over 5% too large in our tests."], "caution": "Some of these results are doubtful; see the notes after them.", "values": {"magnetic_order": "antiferromagnetic", "kind_of_order_is_decided_in_this_method": true, "net_moment_μB_per_formula_unit": 0.0, "site_moments_μB": {"Hf": [0.23, -0.23], "Mn1": [3.19, -3.19], "Mn2": [3.1, -3.1, 2.98, -2.98]}, "with_spin_orbit": {"sizes_of_spin_moments_μB": {"Hf": 0.22, "Mn": {"from": 2.99, "to": 3.19}}}, "without_it_on_the_same_k_points": {"sizes_of_spin_moments_μB": {"Hf": 0.23, "Mn": {"from": 2.99, "to": 3.19}}}, "list_of_orders": [{"order": "the ground state's order (spins opposed in 2/3 of the Mn2–Mn2 pairs at 2.51 Å and all of the Mn1–Mn2 pairs at 2.57 Å)", "energy_meV_per_magnetic_atom": -209}, {"order": "spins opposed in none of the Mn2–Mn2 pairs at 2.51 Å and all of the Mn1–Mn2 pairs at 2.57 Å", "energy_meV_per_magnetic_atom": -148}, {"order": "spins opposed in 2/3 of the Mn2–Mn2 pairs at 2.51 Å and half of the Mn1–Mn2 pairs at 2.57 Å", "energy_meV_per_magnetic_atom": -131}, {"order": "parallel spins on Mn1 and Mn2 with Hf opposed", "energy_meV_per_magnetic_atom": 0}]}, "structure": {"cell": {"a": 5.154, "c": 8.262}, "sites": [["Hf", "4f", "1/3", "2/3", 0.0681], ["Mn", "2a", 0, 0, 0], ["Mn", "6h", 0.8289, 0.6578, 0.25]], "relaxed_in": "r²SCAN", "starting_structure": "a measured one from the Crystallography Open Database"}, "ground_state": {"method": "r²SCAN", "program": "dft", "energy_above_hull_meV_per_atom": 0}, "notes_on_the_results": {"notes": ["By their coarse meshes of k-points, the list's energies can be several meV off.", "Its volume ends 7% larger than in the measured structure from which it began, which is beyond the usual error.", "Spins are opposed in 2/3 of the Mn2–Mn2 pairs at 2.51 Å and in all of the Mn1–Mn2 pairs at 2.57 Å.", "This is the lowest state found from 38 collinear starts. The list's distances and energies, per Mn, are from rougher runs with fewer k-points, on one structure close to the final one. With the two compared states relaxed and with the full k-points, this state lies 199 meV per Mn below the state whose large Mn spins are parallel. The list leaves out further states, from −22 up.", "By our own fit to the orders' energies, the couplings compete. So a non-collinear order, which this search leaves out, may be lower.", "In its magnetic order, a distortion strains the crystal by up to 1.3% and shifts atoms by up to 0.06 Å, which is averaged out in the structure that is given."]}}